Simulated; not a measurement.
{"formula": "CuOsF7", "space_group": "Imma", "property": "electric field gradients and quadrupole couplings", "method": {"name": "r²SCAN+U (U = 3 eV on Cu)", "program": "dft", "known_error": "These runs use the DFT code's usual PAW data, as the ground state did."}, "notes": ["The gradients are for atoms at rest. Vzz is the tensor's principal value of largest size. A coupling is the size of eQVzz/h, for the isotope's tabulated quadrupole moment Q (Stone, IAEA, INDC(NDS)-0833, 2021). A site's number counts its element's sites in the structure's order.", "Spin–orbit coupling is left out, which can move the gradients at and beside Os. In our tests it moved some heavy elements' by next to nothing, and Bi's in Bi₂Se₃ by over half.", "We haven't compared a gradient at Os with measurement, so the known error doesn't cover it.", "The gradients are those of the magnetic state, whose order, uneven filling of the orbitals or slight distortion can give a site a gradient or an asymmetry that the structure's symmetry forbids. Where it makes a site's atoms differ, the largest is given. An NQR line leaves out the hyperfine field of that order, which would split it.", "The gradient at Os depends on how its open d shell is filled, which spin–orbit coupling, left out here, can change. In our tests on four salts of Fe with nearly degenerate d orbitals, the splittings were mostly 1.6 to 3 times too large.", "The remaining notes are on the crystal's structure and ground state.", "With spin–orbit coupling a gap in r²SCAN+U is usually too narrow, so it needn't be nearer the real one than the gap without.", "The magnetic orders were compared without spin–orbit coupling, which is strong on Os, and can change which is lowest.", "r²SCAN+U can choose the wrong magnetic order, or give one to a crystal that really has none."], "caution": "The crystal's structure or ground state is in some doubt; see the notes after the results.", "values": {"sites": {"Cu": {"Vzz_1e21_V_per_m2": 23.8, "asymmetry": 0.18, "isotope": "63Cu", "quadrupole_coupling_size_MHz": 127, "highest_NQR_line_MHz": 63.6}, "Os": {"Vzz_1e21_V_per_m2": -22.6, "asymmetry": 0.21, "Vzz_axis": "towards a neighbouring F", "isotope": "189Os", "quadrupole_coupling_size_MHz": 469, "highest_NQR_line_MHz": 236}, "F1": {"Vzz_1e21_V_per_m2": 15.7, "asymmetry": 0.23}, "F2": {"Vzz_1e21_V_per_m2": 12.6, "asymmetry": 0.02}, "F3": {"Vzz_1e21_V_per_m2": 15.2, "asymmetry": 0.2}}}, "structure": {"cell": {"a": 7.041, "b": 11.169, "c": 6.938}, "sites": [["Cu", "4c", 0.25, 0.25, 0.25], ["Os", "4a", 0, 0, 0], ["F", "4e", 0, 0.25, 0.3301], ["F", "8h", 0, 0.0291, 0.7354], ["F", "16j", 0.1893, 0.1195, 0.0366]], "relaxed_in": "r²SCAN+U (U = 3 eV on Cu)", "starting_structure": "a guess, made by putting other elements into another crystal's structure, and relaxing or resizing it with learned potentials"}, "ground_state": {"method": "r²SCAN+U", "program": "dft", "energy_above_hull_meV_per_atom": 4, "magnetic_order": "antiferromagnetic"}, "notes_on_the_results": {"notes": ["By Löwdin's projections in the DFT code, Os's d orbitals hold 5.34 electrons, and dxy + dx²−y² − (dxz + dyz)/2 − dz² is −0.07, with z along the axis of Vzz. These counts move charge from anions to cations, so they compare only between sites with like neighbours, and to about 0.03 electron. A positive imbalance makes Vzz more positive, but uneven p orbitals, which aren't counted, often outweigh it.", "The remaining notes are on the crystal's structure and ground state.", "In rougher runs, whose k-points may differ, another magnetic order lies only 1.4 meV per Cu or Os atom above the one that is given, and has a gap in r²SCAN+U that is about 0.3 eV narrower.", "In its magnetic order, a distortion strains the crystal by up to 0.5% and shifts atoms by up to 0.02 Å, which is averaged out in the structure that is given.", "The electrons with a U may settle in several states, and this is the lowest that a search found in this cell.", "The crystal has moments on Os, which has no U, and in our tests on such compounds the gap in r²SCAN+U was typically a third of HSE06's."]}, "run_times": {"this_property": ["r²SCAN+U single point with electric field gradients (18 atoms, 144 k-points, spin-polarised): 4.9 min on 4 vCPUs (Intel Xeon).", "r²SCAN+U single point (18 atoms, 144 k-points, spin-polarised): 94 s on 16 vCPUs (Intel Xeon).", "Together these used 45 vCPU-minutes."]}}